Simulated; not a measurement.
{"formula": "SrLa2RhO6", "space_group": "P2_1/c", "property": "magnetic ordering temperature, exchange couplings and magnons", "method": {"name": "r²SCAN fit to collinear orders' energies, with a classical Monte Carlo", "program": "The DFT code and UppASD 6.0.2", "known_error": "On insulators in our tests, it came within a quarter of the measured ordering temperature for 8 of 17, and was mostly too high."}, "notes": ["The couplings are from the energies of collinear orders, with the relaxed crystal held. 17 runs were made, in cells of up to 40 atoms. The k-meshes have 32 to 72 points.", "The Curie–Weiss temperature is much rougher than an ordering temperature, and can have the wrong sign where couplings compete.", "A coupling's neighbours are the number of such pairs that an atom of its first site has, on average.", "With the same couplings, quantum spins S would have mean-field and Curie–Weiss temperatures (S + 1)/S times as large as these classical ones.", "The remaining notes are on the crystal's structure and ground state.", "r²SCAN can choose the wrong magnetic order, or give one to a crystal that really has none."], "caution": "The crystal's structure or ground state is in some doubt; see the notes after the results.", "structure": {"cell": {"a": 5.722, "b": 6.114, "c": 9.998, "beta": 124.02}, "sites": [["Sr", "2a", 0, 0, 0], ["La", "4e", 0.2681, 0.0587, 0.7464], ["Rh", "2d", 0.5, 0, 0.5], ["O", "4e", 0.154, 0.0631, 0.2808], ["O", "4e", 0.2718, 0.6755, 0.0536], ["O", "4e", 0.4111, 0.2208, 0.0805]], "relaxed_in": "r²SCAN", "starting_structure": "a calculated one from the Alexandria database"}, "values": {"curie_temperature_K": 18, "mean_field_temperature_K": 23, "curie_weiss_temperature_K": 23, "model_keeps_the_order": true, "magnon_bandwidth_meV": 22, "spin_wave_stiffness_meV_Å2": 65, "exchange_stiffness_pJ_per_m": 0.18, "mean_spins_with_what_they_induce_μB": {"Rh": 1.0}, "chief_couplings": [{"pair": "Rh–Rh", "distance_Å": 5.72, "neighbours": 2, "J_meV": -0.16}, {"pair": "Rh–Rh", "distance_Å": 5.86, "neighbours": 4, "J_meV": 0.96}, {"pair": "Rh–Rh", "distance_Å": 5.92, "neighbours": 4, "J_meV": 0.4}, {"pair": "Rh–Rh", "distance_Å": 6.11, "neighbours": 2, "J_meV": 0.19}, {"pair": "Rh–Rh", "distance_Å": 8.29, "neighbours": 2, "J_meV": 0.08}, {"pair": "Rh–Rh", "distance_Å": 8.37, "neighbours": 2, "J_meV": 0.13}]}, "ground_state": {"method": "r²SCAN", "program": "dft", "energy_above_hull_meV_per_atom": 68, "magnetic_order": "ferromagnetic"}, "notes_on_the_results": {"notes": ["They are fitted to E = −Σ J e·e over pairs of unit vectors, so a positive J favours parallel spins. There are 6 couplings, out to 8.4 Å, which take in those of longer bonds. The fit has no separate term for one bond within that reach, at 8.37 Å, so its coupling is either missing or taken in by others. The fit misses the energies by 0.04 meV per spin, where those energies span 5.5 meV per spin.", "All of one atom's couplings add up to: Rh +5.93 meV.", "In the model this order is stable against every small turn, so no spiral, canting or other order lies lower.", "The magnons are from linear spin-wave theory without anisotropy. Their stiffness is the geometric mean of three principal values that run from 33 to 110 meV Å².", "The remaining notes are on the crystal's structure and ground state.", "Without a U, the gap in r²SCAN of a compound with moments on an open d shell can be several times too narrow.", "The ground state leaves out spin–orbit coupling, which is strong on Rh, and can change or remove the moments, and with them the order and any gap."]}, "run_times": {"this_property": ["r²SCAN single point, 17 runs (spin-polarised): from 8 s (20 atoms, 72 k-points) to 51 s (40 atoms, 36 k-points) on 16 vCPUs, summing to 5.5 min.", "UppASD, classical Heisenberg Monte Carlo temperature scan with the model's ground state and spin waves (2 spins and 16 couplings per cell, supercells of some thousands of spins): 24 s on 16 vCPUs (AMD EPYC).", "Together these used 95 vCPU-minutes."]}}